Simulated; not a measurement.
{"formula": "Ca5LaIn6", "space_group": "Cmmm", "property": "relaxed structure and formation energy", "method": {"name": "r²SCAN", "program": "dft", "known_error": "On alloys and other crystals with few anions or none in our tests, it missed measured formation enthalpies by 0.05 eV per atom and volumes by 1.5% on average. Its competing phases and elements may have used any of our builds. Put on one zero, their energies agreed within 0.13 meV per atom in nine of ten, but about one magnetic run in fifty ended in another state."}, "notes": ["A learned potential took the relaxation's first steps, and DFT finished it. No distortion of lower symmetry was looked for, except any that an order of spins or orbitals brings, so the crystal may be unstable against one.", "The hull is built from a list of measured and predicted phases of these elements, in the same method. Most of those were relaxed by a learned potential and then loosely by DFT, which in a few left the potential's cell as it was.", "The states at the Fermi level are averaged over about 0.1 eV.", "A label such as Ca1 counts that element's sites, in the structure's order.", "The formation energy is relative to fcc Ca, double hcp La and tetragonal In.", "Our list of phases has no other structure of this formula, so none was compared."], "values": {"formation_energy_eV_per_atom": -0.592, "energy_above_hull_meV_per_atom": 6, "cohesive_energy_eV_per_atom": 2.99, "band_gap_eV": 0.0, "states_at_fermi_level_per_eV_per_atom": 0.47, "unenhanced_sommerfeld_coefficient_mJ_per_K2_per_mol_of_atoms": 1.11, "density_g_per_cm3": 4.94, "volume_Å3_per_atom": 28.78, "magnetic_order": "none", "dimensions_of_bonding": 3, "is_polar": false, "nearest_neighbours_Å": {"Ca–In": 3.29, "La–In": 3.38}, "neighbours": {"Ca1": "8 In (4 at 3.31 and 4 at 3.33 Å), 2 La at 3.83 Å and 4 Ca at 3.86 Å", "Ca2": "8 In (2 at 3.29 and 6 at 3.30 Å) and 6 Ca (2 at 3.83, 2 at 3.86 and 2 at 3.91 Å)", "Ca3": "8 In (2 at 3.33, 4 at 3.38 and 2 at 3.42 Å), 4 Ca (2 at 3.81 and 2 at 3.83 Å) and 2 La at 3.91 Å", "La": "8 In (4 at 3.38 and 4 at 3.41 Å) and 6 Ca (2 at 3.83 and 4 at 3.91 Å)", "In1": "6 Ca (2 at 3.29, 2 at 3.31 and 2 at 3.42 Å), 2 La at 3.38 Å and 1 In at 3.71 Å", "In2": "7 Ca (3 at 3.30, 2 at 3.33 and 2 at 3.38 Å), 1 La at 3.41 Å and 1 In at 3.69 Å"}, "lowest_mixture_of_other_formulas": [{"formula": "CaIn", "space_group": "I4/mmm", "share_of_atoms": 0.833, "formation_energy_eV_per_atom": -0.586, "structure_is_from": "the Materials Project"}, {"formula": "LaIn", "space_group": "I4/mmm", "share_of_atoms": 0.167, "formation_energy_eV_per_atom": -0.66, "structure_is_from": "our own calculations"}], "energy_above_that_mixture_meV_per_atom": 6}, "structure": {"cell": {"a": 5.481, "b": 16.457, "c": 7.659}, "sites": [["Ca", "2a", 0, 0, 0], ["Ca", "4i", 0, 0.3346, 0], ["Ca", "4j", 0, 0.3305, 0.5], ["La", "2d", 0, 0, 0.5], ["In", "4l", 0, 0.5, 0.2421], ["In", "8n", 0, 0.1683, 0.2406]], "relaxed_in": "r²SCAN", "before_relaxation": {"source": "a calculated one from the Alexandria database", "space_group": "Cmmm", "cell": {"a": 5.451, "b": 16.387, "c": 7.822}, "sites": [["Ca", "2a", 0, 0, 0], ["Ca", "4i", 0, 0.3342, 0], ["Ca", "4j", 0, 0.3306, 0.5], ["La", "2d", 0, 0, 0.5], ["In", "4l", 0, 0.5, 0.2436], ["In", "8n", 0, 0.1675, 0.2424]]}}, "notes_on_the_results": {"notes": ["The relaxed crystal is itself among the listed phases, one from Alexandria.", "No moments survive from a start with parallel spins."]}, "run_times": {"relaxation_and_ground_state": ["The learned potential PET-MAD, first guess at the structure, which DFT may not use (12 atoms): 12 s on 4 vCPUs (AMD EPYC).", "r²SCAN single point, 2 runs (12 atoms): 14 s (120 k-points, light settings) and 22 s (24 k-points, spin-polarised) on 4 vCPUs (AMD EPYC).", "r²SCAN single point, 2 runs (12 atoms): 11 s (270 k-points) and 11 s (120 k-points, spin-polarised, light settings) on 16 vCPUs (AMD EPYC).", "r²SCAN relaxation (12 atoms, 144 k-points, 6 steps): 15 s on 16 vCPUs (AMD EPYC).", "r²SCAN single point with band energies (12 atoms, 144 k-points, bands at 116 k-points): 17 s on 16 vCPUs (AMD EPYC).", "Together these used 18 vCPU-minutes."]}}